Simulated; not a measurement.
{"series": "Pt adatoms on Rh(111), under strain", "what_changes": "the biaxial strain", "about": "These values are gathered from the members' own records, and the series may have further members that aren't given here. A pair of members is compared in the methods that have both. The methods disagree on it if two put it in opposite orders, each by more than any stated margin, and it's otherwise too close to tell if one is within that margin. Signs are counted likewise. A percentage is null where the mean size is within the margin. Agreement between methods doesn't show that they're right.", "quantities": [{"quantity": "barrier for hopping, in the easiest direction, in eV", "methods_and_checks": [{"for": ["3% of biaxial compression", "1.5% of biaxial compression", "1.5% of biaxial tension", "3% of biaxial tension"], "about": "Plane-wave PAW in the DFT code. Sites and paths were searched on a learned potential that was corrected to each member's first method, and were converged in every semilocal one, while any hybrid's values are single points. A barrier for hopping is the highest saddle on the lowest route that was found from the adatom's lowest site to a copy of it, less that site's energy. On flat faces, mostly of metals, r²SCAN+rVV10's barriers have a median error of 26% against 87 measurements, which misses our mark of 20%. No strained, capped, alloyed or partly covered metal was among them."}, {"for": ["no strain"], "about": "Plane-wave PAW in the DFT code. Sites and paths were searched on a learned potential that was corrected to each member's first method, and were converged in every semilocal one, while any hybrid's values are single points. A barrier for hopping is the highest saddle on the lowest route that was found from the adatom's lowest site to a copy of it, less that site's energy. On flat faces, mostly of metals, r²SCAN+rVV10's barriers have a median error of 26% against 87 measurements, which misses our mark of 20%."}], "members": [{"member": "3% of biaxial compression", "note": "Its own record lists a doubt.", "PBEsol": 0.188, "r²SCAN+rVV10": 0.194, "RPBE": 0.171}, {"member": "1.5% of biaxial compression", "note": "Its own record lists a doubt.", "PBEsol": 0.193, "r²SCAN+rVV10": 0.201, "RPBE": 0.175}, {"member": "no strain", "note": "Its own record lists a doubt.", "PBEsol": 0.191, "r²SCAN+rVV10": 0.2, "RPBE": 0.173}, {"member": "1.5% of biaxial tension", "note": "Its own record lists a doubt.", "PBEsol": 0.178, "r²SCAN+rVV10": 0.192, "RPBE": 0.165}, {"member": "3% of biaxial tension", "note": "Its own record lists a doubt.", "PBEsol": 0.148, "r²SCAN+rVV10": 0.172, "RPBE": 0.144}], "agreement": {"margin": 0.02, "all methods": {"on_each_member's_sign": {"agree": 5, "disagree": 0}, "on_each_pair's_order": {"agree": 3, "disagree": 0, "too_close_to_tell": 7}}, "r²SCAN+rVV10 against PBEsol": {"on_each_member's_sign": {"agree": 5, "disagree": 0}, "on_each_pair's_order": {"agree": 3, "disagree": 0, "too_close_to_tell": 7}, "mean_difference": 0.0122, "mean_absolute_difference_as_percent_of_the_mean_size": 6.8, "mean_absolute_difference_in_changes_between_members_as_percent_of_their_mean_size": 40.8}, "RPBE against PBEsol": {"on_each_member's_sign": {"agree": 5, "disagree": 0}, "on_each_pair's_order": {"agree": 4, "disagree": 0, "too_close_to_tell": 6}, "mean_difference": -0.014, "mean_absolute_difference_as_percent_of_the_mean_size": 7.8, "mean_absolute_difference_in_changes_between_members_as_percent_of_their_mean_size": 32.0}}}, {"quantity": "adsorption energy, in eV", "methods_and_checks": ["Plane-wave PAW in the DFT code. Sites and paths were searched on a learned potential that was corrected to each member's first method, and were converged in every semilocal one, while any hybrid's values are single points. An adsorption energy is from the clean slab and the free atom, and is negative where the atom binds. Against 26 measured adsorption energies of metal atoms, nearly all on metals, r²SCAN+rVV10's median error is 26% (0.53 eV; always guessing the measured median gives 15%), and it binds too strongly in 21. That misses our mark of 10%."], "members": [{"member": "3% of biaxial compression", "note": "Its own record lists a doubt.", "PBEsol": -5.158, "r²SCAN+rVV10": -4.947, "RPBE": -4.023}, {"member": "1.5% of biaxial compression", "note": "Its own record lists a doubt.", "PBEsol": -5.2, "r²SCAN+rVV10": -4.955, "RPBE": -4.041}, {"member": "no strain", "note": "Its own record lists a doubt.", "PBEsol": -5.228, "r²SCAN+rVV10": -4.956, "RPBE": -4.05}, {"member": "1.5% of biaxial tension", "note": "Its own record lists a doubt.", "PBEsol": -5.244, "r²SCAN+rVV10": -4.956, "RPBE": -4.06}, {"member": "3% of biaxial tension", "note": "Its own record lists a doubt.", "PBEsol": -5.258, "r²SCAN+rVV10": -4.94, "RPBE": -4.065}], "agreement": {"margin": 0.02, "all methods": {"on_each_member's_sign": {"agree": 5, "disagree": 0}, "on_each_pair's_order": {"agree": 0, "disagree": 0, "too_close_to_tell": 10}}, "r²SCAN+rVV10 against PBEsol": {"on_each_member's_sign": {"agree": 5, "disagree": 0}, "on_each_pair's_order": {"agree": 0, "disagree": 0, "too_close_to_tell": 10}, "mean_difference": 0.267, "mean_absolute_difference_as_percent_of_the_mean_size": 5.1, "mean_absolute_difference_in_changes_between_members_as_percent_of_their_mean_size": 105.3}, "RPBE against PBEsol": {"on_each_member's_sign": {"agree": 5, "disagree": 0}, "on_each_pair's_order": {"agree": 4, "disagree": 0, "too_close_to_tell": 6}, "mean_difference": 1.17, "mean_absolute_difference_as_percent_of_the_mean_size": 22.4, "mean_absolute_difference_in_changes_between_members_as_percent_of_their_mean_size": 57.8}}}]}